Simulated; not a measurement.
{"formula": "KTlAgCl6", "space_group": "C2", "property": "electric field gradients and quadrupole couplings", "method": {"name": "r²SCAN+rVV10", "program": "dft", "known_error": "In our tests on 74 crystals, none a known magnet or with a U, 83 quadrupole couplings lay typically 10% from the measured ones, but small ones can be far off, and in four salts with nearly degenerate d orbitals Fe's Mössbauer splittings were mostly 1.6 to 3 times too large."}, "notes": ["The gradients are for atoms at rest. Vzz is the tensor's principal value of largest size. A coupling is the size of eQVzz/h, for the isotope's tabulated quadrupole moment Q (Stone, IAEA, INDC(NDS)-0833, 2021). A site's number counts its element's sites in the structure's order.", "Spin–orbit coupling is left out, which can move the gradients at and beside Tl. In our tests it moved some heavy elements' by next to nothing, and Bi's in Bi₂Se₃ by over half.", "We haven't compared a gradient at Tl with measurement, so the known error doesn't cover it.", "The gradients are those of the magnetic state, whose order, uneven filling of the orbitals or slight distortion can give a site a gradient or an asymmetry that the structure's symmetry forbids. Where it makes a site's atoms differ, the largest is given. An NQR line leaves out the hyperfine field of that order, which would split it.", "The remaining notes are on the crystal's structure and ground state.", "Without a U, the gap in r²SCAN+rVV10 of a compound with moments on an open d shell can be several times too narrow.", "r²SCAN+rVV10 can choose the wrong magnetic order, or give one to a crystal that really has none."], "caution": "Some of these results are doubtful; see the notes after them.", "values": {"sites": {"K": {"Vzz_1e21_V_per_m2": -0.55, "asymmetry": 0.34, "isotope": "39K", "quadrupole_coupling_size_MHz": 0.802, "highest_NQR_line_MHz": 0.408}, "Tl": {"Vzz_1e21_V_per_m2": 14.2, "asymmetry": 0.84}, "Ag": {"Vzz_1e21_V_per_m2": -9.0, "asymmetry": 0.05}, "Cl1": {"Vzz_1e21_V_per_m2": -13.4, "asymmetry": 0.54, "Vzz_axis": "at 88° to its shortest bond (to Ag)", "isotope": "35Cl", "quadrupole_coupling_size_MHz": 26.5, "highest_NQR_line_MHz": 13.9}, "Cl2": {"Vzz_1e21_V_per_m2": 17.3, "asymmetry": 0.19, "Vzz_axis": "towards a neighbouring Tl", "isotope": "35Cl", "quadrupole_coupling_size_MHz": 34.2, "highest_NQR_line_MHz": 17.2}, "Cl3": {"Vzz_1e21_V_per_m2": -14.0, "asymmetry": 0.63, "Vzz_axis": "at 90° to its shortest bond (to Ag)", "isotope": "35Cl", "quadrupole_coupling_size_MHz": 27.6, "highest_NQR_line_MHz": 14.7}}}, "structure": {"cell": {"a": 7.087, "b": 11.071, "c": 6.623, "beta": 95.31}, "sites": [["K", "2a", 0, 0, 0], ["Tl", "2b", 0, 0.6651, 0.5], ["Ag", "2b", 0, 0.3176, 0.5], ["Cl", "4c", 0.1237, 0.48, 0.7292], ["Cl", "4c", 0.1803, 0.8001, 0.7527], ["Cl", "4c", 0.1881, 0.1645, 0.7015]], "relaxed_in": "r²SCAN+rVV10", "starting_structure": "a calculated one from the Alexandria database"}, "ground_state": {"method": "r²SCAN+rVV10", "program": "dft", "energy_above_hull_meV_per_atom": 34, "magnetic_order": "antiferromagnetic", "kind_of_order_is_decided_in_this_method": false}, "notes_on_the_results": {"notes": ["By Löwdin's projections, Cl1's p orbital along the axis of Vzz holds 1.96 electrons, and the two across it 1.74 each on average; Cl2's p orbital along the axis of Vzz holds 1.63 electrons, and the two across it 1.93 each on average; Cl3's p orbital along the axis of Vzz holds 1.97 electrons, and the two across it 1.75 each on average. These counts move charge from anions to cations, so they compare only between sites with like neighbours, and to about 0.03 electron. In our tests such counts followed large changes of a gradient, but not always those of about 10%.", "Where the asymmetry is near 1, Vzz's sign and axis say little.", "The remaining notes are on the crystal's structure and ground state.", "The magnetic order is undecided, since the lowest states are too close to rank with confidence.", "The gap depends on the order: in r²SCAN+rVV10 and on the same k-points, another state, with a net moment of 1.0 μB per formula unit, has a gap that is 0.11 eV narrower."]}, "run_times": {"this_property": ["r²SCAN+rVV10 single point with electric field gradients (18 atoms, 90 k-points, spin-polarised): 67 s on 16 vCPUs (Intel Xeon).", "r²SCAN+rVV10 single point (18 atoms, 90 k-points, spin-polarised): 56 s on 16 vCPUs (Intel Xeon).", "Together these used 33 vCPU-minutes."]}}